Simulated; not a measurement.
{"material": "amorphous SiO₂/largely crystalline HfO₂ with an oxide layer of 50% Be and 50% Ho, at 10.9×10¹⁴ cations/cm²", "family": "thinner and thicker dipole layers between amorphous silica and largely crystalline hafnia", "design": {"dopant": "Ho", "codopant": "Be", "share": 50, "cations": 12}, "added_cations_1e14_per_cm2": {"Be": 5.44, "Ho": 5.44}, "method": "Learned potentials made this structure. NEP89 quenched the two films, and PET-MAD relaxed them, and then, with every mass set to 25 u, melted the middle of the stack at 5000 K, held it at 3200 K for 4.5 ps, cooled it to 1400 K in 9 ps and then to 100 K, and relaxed it. r²SCAN in our DFT code at 500 eV (PAW, Γ point, dipole correction) then relaxed it for up to 12 steps, towards 0.12 eV/Å. Atoms tagged 0 stayed where the potentials put them, and those tagged 2 moved as one body. The undoped stacks' and crystalline oxides' values were calculated beforehand in our DFT code, with the same PAW files. A threshold shift is the vacuum step of a blank, which is the same stack with a layer of HfO₂, less this stack's. The learned potential is poor for open 4f shells, so it melted Y in place of Ho, and only the DFT relaxation tells the two apart. There Ho is trivalent, with its 4f electrons held in the core, so their levels are left out of the gap. The blank's layer has as many cations as this one. What HSE06 adds to the blank is taken from a blank with eight. No cell was tested for whether bonds still join the silica to the hafnia.", "check_against_measurements": "At this dose the method failed its check. With La, Al and Y, mean shifts from the blank were 0.37 V off, where predicting no shift gives 0.29, though the three came out in the measured order. From the stack with no layer, which wasn't the check's zero, they were 0.20 V off. The measured values were interpolated or scaled from other doses, and the other elements and quantities are unchecked at this one. No measured shift was compared for Be. No measured shift was compared for Ho.", "limits": "There is no silicon channel, gate metal or fixed charge, and the layer was put at the interface by hand. The potentials have no explicit long-range electrostatics. PET-MAD's energies favour large dipoles more than r²SCAN's do, so it probably exaggerates differences between layers. The slab's free faces can set its gap. The melt's height is fixed by an assumed volume for each oxide, which the added thickness mostly repeats.", "note": "This is one small glass. Its step scatters from glass to glass by 0.6 to 1.2 V, depending on the layer, so only the mean of many is a prediction. A state's shares are as our DFT code divides it among the atoms, and another division would give other shares.", "caution": "Some of these results are doubtful; see the notes after them.", "zero_of_the_shifts": "The blank only adds HfO₂ to HfO₂, which should shift nothing, yet its vacuum step lies 0.41 ± 0.05 V from that of the stack with no layer, for an unknown cause. So the zero of these shifts is unsure by about that much, and those from the blank were mostly more negative than the measured ones. This layer's mean shift is negative from the blank and positive from the stack with no layer, so the calculation doesn't show which way it moves a threshold.", "threshold_shift_of_all_cells_V": {"mean": -0.375, "standard_error": 0.075, "cells": 128, "mean_from_the_stack_with_no_layer": 0.035}, "r2SCAN": {"vacuum_step_hafnia_less_silica_eV": -0.922, "slab_gap_eV": 4.364, "highest_filled_state_shares": {"O": 0.95, "Si": 0.0, "Hf": 0.05, "Be": 0.0, "Ho": 0.0}, "lowest_empty_state_shares": {"O": 0.61, "Si": 0.1, "Hf": 0.02, "Be": 0.05, "Ho": 0.22}, "threshold_shift_V": -1.001, "largest_force_left_eV_per_angstrom": 0.074, "dopants": {"Be": {"effective_coordination_number": 2.93, "oxygen_bond_angstrom": 1.53, "share_of_its_oxygens_on_Si": 0.56, "share_of_its_oxygens_on_Hf": 0.44}, "Ho": {"effective_coordination_number": 4.92, "oxygen_bond_angstrom": 2.241, "share_of_its_oxygens_on_Si": 0.5, "share_of_its_oxygens_on_Hf": 0.5}}, "Si_O_Si_bridges": 39, "oxygens_on_one_Si": 18, "O_O_bonds": 0}, "structure_from_the_learned_potentials": {"cell_angstrom": [10.5, 10.5, 29.0], "elements": "O O O O O O Si O Si Si Si O O O O O Si Si Si O O O O O O Si Si Si O O O Si O O O O Si O O O O Si O O O O Si Si O O Si Si O O Si O O O O O Si Si Si Si O O O Si O O O Si O O Hf O O Hf Hf Hf O O O Hf O O O O Hf O O O Hf O O Hf O O O O Hf O Hf O O Hf O O O O O O Hf Hf Hf O Hf Hf O O O Hf Hf O Hf O O O Hf O Hf O O O O O O O O Hf Hf O O Hf O Be O O Ho Ho O Be Ho O Be Be O Ho O O Ho Be Ho O O O O Be O O O", "tags": "010001100100101110101101100111011110100001101111011100001100000110101010222211121121122122122121222111221222211122111111122211121211212121222211111111111111111111111111111", "positions_angstrom": [[2.609, 7.785, 8.07], [10.027, 7.839, 14.756], [5.663, 5.964, 8.287], [4.306, 8.141, 6.122], [8.296, 1.01, 5.958], [1.665, 9.2, 15.352], [2.73, 4.21, 12.636], [8.242, 5.737, 7.282], [5.286, 4.387, 8.221], [6.456, 5.446, 12.702], [10.488, 8.053, 6.236], [6.395, 3.799, 7.212], [2.356, 3.029, 9.479], [2.153, 3.563, 5.502], [5.462, 3.816, 9.689], [1.131, 9.739, 9.344], [1.404, 6.789, 11.83], [8.825, 5.439, 5.796], [1.274, 8.153, 8.932], [3.838, 4.085, 7.559], [4.424, 1.307, 9.716], [1.543, 8.104, 12.804], [0.274, 1.742, 5.792], [6.162, 5.786, 14.188], [6.914, 8.135, 15.254], [6.728, 1.001, 6.289], [0.624, 3.317, 6.036], [5.957, 9.497, 15.456], [7.748, 6.899, 9.583], [9.238, 10.175, 10.355], [6.477, 1.127, 7.917], [5.583, 0.382, 9.053], [6.187, 3.87, 12.343], [6.58, 0.006, 10.33], [2.449, 1.11, 11.427], [6.797, 8.0, 7.306], [0.758, 3.27, 9.18], [1.538, 8.068, 5.718], [9.853, 0.628, 7.986], [2.889, 5.972, 6.047], [6.051, 10.086, 5.865], [7.347, 7.014, 11.125], [10.466, 4.331, 10.058], [4.785, 4.361, 5.142], [3.273, 1.519, 16.634], [5.838, 6.492, 11.563], [3.224, 2.092, 10.471], [10.409, 0.307, 9.44], [9.567, 6.902, 5.498], [0.153, 6.011, 12.426], [9.383, 1.028, 13.644], [7.888, 10.044, 11.21], [9.976, 4.324, 5.466], [4.895, 9.647, 8.186], [7.15, 6.618, 8.099], [6.222, 2.207, 5.305], [6.921, 10.275, 16.542], [8.106, 0.448, 12.589], [7.487, 4.775, 5.033], [0.604, 3.731, 7.59], [3.409, 4.463, 6.025], [5.507, 8.925, 6.868], [6.265, 3.812, 5.591], [1.047, 7.992, 14.36], [2.648, 5.686, 11.957], [0.049, 7.833, 7.888], [8.778, 2.58, 13.772], [2.859, 7.511, 6.486], [1.285, 7.287, 10.29], [9.984, 9.557, 5.887], [3.809, 3.29, 11.634], [9.77, 0.587, 6.379], [8.846, 3.546, 21.953], [1.854, 8.797, 21.96], [7.097, 10.21, 22.438], [3.597, 1.151, 23.967], [0.243, 4.717, 20.158], [3.686, 0.678, 18.528], [1.771, 3.141, 19.86], [5.348, 2.298, 23.541], [0.347, 2.704, 16.312], [5.316, 4.515, 18.294], [3.602, 8.842, 23.918], [2.916, 8.021, 16.508], [3.557, 7.348, 20.087], [1.85, 6.075, 22.15], [7.1, 6.401, 23.963], [7.048, 2.066, 20.142], [7.098, 4.96, 22.437], [1.849, 3.547, 21.956], [7.164, 7.452, 19.927], [5.352, 3.544, 21.954], [3.598, 10.21, 22.442], [5.236, 7.076, 18.303], [8.848, 8.795, 21.957], [7.03, 5.973, 18.49], [0.1, 6.401, 23.965], [5.347, 0.823, 22.153], [7.099, 1.152, 23.963], [5.39, 1.934, 18.168], [10.451, 5.993, 18.525], [2.107, 4.109, 18.095], [8.848, 2.298, 23.538], [3.6, 3.593, 23.912], [0.136, 7.515, 19.964], [1.851, 7.546, 23.543], [1.849, 0.825, 22.152], [0.098, 1.153, 23.965], [3.601, 6.399, 23.963], [3.595, 2.13, 19.982], [8.913, 9.981, 18.241], [3.56, 4.628, 20.295], [0.099, 10.212, 22.441], [3.599, 4.96, 22.437], [8.897, 8.658, 19.774], [8.906, 7.316, 18.072], [5.373, 3.21, 19.885], [3.617, 5.794, 18.634], [7.006, 4.676, 20.265], [0.21, 9.989, 20.279], [6.495, 2.947, 15.529], [5.35, 7.547, 23.539], [1.849, 2.298, 23.541], [0.098, 8.843, 23.916], [5.349, 8.486, 19.866], [3.494, 9.927, 20.316], [1.561, 1.263, 18.673], [8.849, 0.822, 22.15], [1.93, 8.531, 19.815], [5.347, 8.795, 21.954], [7.116, 0.625, 18.471], [7.187, 9.947, 20.255], [5.35, 6.072, 22.148], [5.308, 9.923, 18.514], [7.096, 8.844, 23.913], [7.309, 5.698, 16.502], [7.099, 3.594, 23.915], [4.543, 8.87, 15.948], [0.096, 3.594, 23.912], [0.099, 4.962, 22.438], [8.85, 7.547, 23.542], [8.85, 6.074, 22.151], [2.43, 9.456, 17.936], [8.691, 3.226, 19.834], [1.374, 3.312, 12.538], [0.996, 3.94, 16.921], [8.005, 5.784, 12.088], [0.234, 0.951, 12.846], [6.547, 1.936, 13.717], [9.804, 4.22, 12.039], [1.912, 6.965, 18.144], [0.393, 0.836, 19.596], [8.787, 8.898, 16.197], [5.764, 0.028, 14.239], [6.755, 6.556, 15.359], [5.22, 3.797, 11.121], [10.407, 2.175, 20.145], [8.683, 3.654, 16.369], [0.216, 1.838, 9.882], [3.263, 4.346, 14.171], [4.635, 3.325, 16.48], [1.355, 1.716, 12.255], [1.235, 0.795, 16.434], [9.485, 0.286, 15.072], [8.371, 2.221, 17.992], [7.674, 8.497, 11.648], [0.103, 5.157, 16.72], [2.99, 5.575, 15.112], [3.687, 5.723, 16.473], [8.748, 4.719, 18.458], [2.075, 6.823, 14.972]]}, "structure_after_r2SCAN": {"cell_angstrom": [10.5, 10.5, 29.0], "elements": "O O O O O O Si O Si Si Si O O O O O Si Si Si O O O O O O Si Si Si O O O Si O O O O Si O O O O Si O O O O Si Si O O Si Si O O Si O O O O O Si Si Si Si O O O Si O O O Si O O Hf O O Hf Hf Hf O O O Hf O O O O Hf O O O Hf O O Hf O O O O Hf O Hf O O Hf O O O O O O Hf Hf Hf O Hf Hf O O O Hf Hf O Hf O O O Hf O Hf O O O O O O O O Hf Hf O O Hf O Be O O Ho Ho O Be Ho O Be Be O Ho O O Ho Be Ho O O O O Be O O O", "tags": "010001100100101110101101100111011110100001101111011100001100000110101010222211121121122122122121222111221222211122111111122211121211212121222211111111111111111111111111111", "positions_angstrom": [[2.609, 7.785, 8.07], [9.81, 8.032, 14.432], [5.663, 5.964, 8.287], [4.306, 8.141, 6.122], [8.296, 1.01, 5.958], [1.476, 9.332, 15.04], [2.648, 4.236, 12.524], [8.242, 5.737, 7.282], [5.286, 4.387, 8.221], [6.329, 5.474, 12.582], [10.488, 8.053, 6.236], [6.395, 3.799, 7.212], [2.33, 2.986, 9.437], [2.153, 3.563, 5.502], [5.481, 3.77, 9.657], [1.146, 9.734, 9.333], [1.322, 6.783, 11.72], [8.825, 5.439, 5.796], [1.269, 8.154, 8.907], [3.838, 4.085, 7.559], [4.415, 1.298, 9.708], [1.389, 8.196, 12.537], [0.274, 1.742, 5.792], [5.809, 5.874, 13.99], [6.701, 8.231, 14.919], [6.728, 1.001, 6.289], [0.624, 3.317, 6.036], [5.756, 9.606, 15.049], [7.796, 6.901, 9.562], [9.244, 10.125, 10.327], [6.477, 1.127, 7.917], [5.578, 0.381, 9.045], [6.134, 3.887, 12.245], [6.591, 0.013, 10.294], [2.441, 1.106, 11.43], [6.797, 8.0, 7.306], [0.73, 3.252, 9.174], [1.538, 8.068, 5.718], [9.853, 0.628, 7.986], [2.889, 5.972, 6.047], [6.051, 10.086, 5.865], [7.338, 7.029, 11.086], [10.422, 4.313, 10.032], [4.785, 4.361, 5.142], [3.089, 1.666, 16.242], [5.806, 6.492, 11.379], [3.195, 2.068, 10.445], [10.412, 0.289, 9.435], [9.567, 6.902, 5.498], [0.11, 5.994, 12.388], [9.327, 1.107, 13.555], [7.884, 10.035, 11.171], [9.976, 4.324, 5.466], [4.895, 9.647, 8.186], [7.15, 6.618, 8.099], [6.222, 2.207, 5.305], [6.711, 10.428, 16.111], [8.114, 0.479, 12.508], [7.487, 4.775, 5.033], [0.604, 3.731, 7.59], [3.409, 4.463, 6.025], [5.507, 8.925, 6.868], [6.265, 3.812, 5.591], [0.842, 8.131, 14.079], [2.595, 5.714, 11.854], [0.049, 7.833, 7.888], [8.704, 2.658, 13.59], [2.859, 7.511, 6.486], [1.198, 7.186, 10.17], [9.984, 9.557, 5.887], [3.751, 3.316, 11.566], [9.77, 0.587, 6.379], [8.629, 3.652, 21.565], [1.636, 8.903, 21.572], [6.879, 10.317, 22.05], [3.379, 1.257, 23.579], [0.067, 4.844, 19.779], [3.48, 0.814, 18.131], [1.565, 3.273, 19.467], [5.131, 2.404, 23.153], [0.166, 2.861, 15.912], [5.094, 4.647, 17.918], [3.384, 8.948, 23.53], [2.743, 8.158, 16.173], [3.348, 7.481, 19.72], [1.632, 6.181, 21.762], [6.882, 6.508, 23.574], [6.831, 2.17, 19.757], [6.881, 5.067, 22.048], [1.632, 3.654, 21.567], [6.966, 7.567, 19.568], [5.134, 3.65, 21.566], [3.38, 10.316, 22.053], [5.049, 7.218, 17.956], [8.631, 8.901, 21.568], [6.825, 6.087, 18.148], [-0.118, 6.508, 23.576], [5.129, 0.93, 21.764], [6.881, 1.258, 23.574], [5.179, 2.074, 17.777], [10.255, 6.121, 18.163], [1.906, 4.259, 17.7], [8.63, 2.405, 23.15], [3.382, 3.699, 23.524], [-0.086, 7.635, 19.605], [1.633, 7.652, 23.154], [1.631, 0.931, 21.764], [-0.12, 1.259, 23.577], [3.383, 6.506, 23.575], [3.382, 2.254, 19.589], [8.659, 10.096, 17.879], [3.341, 4.738, 19.914], [-0.119, 10.318, 22.052], [3.381, 5.067, 22.048], [8.678, 8.776, 19.406], [8.703, 7.446, 17.703], [5.158, 3.323, 19.5], [3.412, 5.946, 18.291], [6.786, 4.78, 19.878], [0.006, 10.121, 19.878], [6.34, 3.055, 15.235], [5.132, 7.653, 23.15], [1.631, 2.404, 23.152], [-0.12, 8.949, 23.528], [5.145, 8.634, 19.486], [3.291, 10.051, 19.927], [1.345, 1.401, 18.266], [8.631, 0.928, 21.762], [1.711, 8.658, 19.442], [5.129, 8.902, 21.565], [6.901, 0.752, 18.081], [6.947, 10.058, 19.872], [5.132, 6.179, 21.76], [5.106, 10.06, 18.116], [6.878, 8.95, 23.524], [7.138, 5.814, 16.169], [6.881, 3.701, 23.526], [4.333, 9.037, 15.559], [-0.122, 3.7, 23.523], [-0.119, 5.068, 22.049], [8.632, 7.653, 23.153], [8.632, 6.18, 21.762], [2.24, 9.591, 17.575], [8.474, 3.328, 19.457], [1.304, 3.335, 12.413], [0.806, 4.098, 16.521], [7.932, 5.816, 12.115], [0.25, 0.994, 12.896], [6.49, 1.967, 13.508], [9.732, 4.225, 11.987], [1.688, 7.108, 17.806], [0.184, 0.967, 19.195], [8.549, 8.985, 15.899], [5.589, 0.075, 13.778], [6.495, 6.675, 15.089], [5.167, 3.776, 11.061], [10.199, 2.299, 19.755], [8.526, 3.8, 16.044], [0.198, 1.818, 9.903], [3.127, 4.4, 14.07], [4.453, 3.467, 16.112], [1.32, 1.739, 12.198], [1.048, 0.948, 16.051], [9.347, 0.406, 14.994], [8.164, 2.353, 17.616], [7.644, 8.503, 11.63], [-0.121, 5.299, 16.339], [2.808, 5.735, 14.856], [3.526, 5.986, 16.167], [8.562, 4.842, 18.112], [1.842, 6.933, 14.682]]}, "notes_on_the_results": {"known_limit": "Where our DFT code holds a lanthanide's 4f shell in the core, it uses pslibrary's PAW files with an added f projector. That projector was set by agreement with VASP, so a repeat in VASP isn't wholly independent. "}, "run_times": ["melt and quench of 2 cells with the learned potential PET-MAD, 64 runs (171 atoms): 2,297 to 5,352 s each on 4 vCPUs (AMD EPYC, Intel Xeon).", "r²SCAN relaxation in our DFT code, 128 runs (171 atoms): 134 to 730 s each on 16 vCPUs (AMD EPYC, Intel Xeon).", "HSE06 single point in our DFT code, 4 runs (171 atoms): 404 to 484 s each on 16 vCPUs (AMD EPYC)."]}